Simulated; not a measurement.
{"formula": "ScMg5In2", "space_group": "Amm2", "property": "orbital make-up of the electronic states", "method": {"name": "r²SCAN, with Löwdin's projections of the states", "program": "our DFT code", "known_error": "In our tests on 61 crystals, our DFT code and VASP agreed within 0.05 eV on a centre and 1 point on a share nine times in ten, but another choice of orbitals often changes a share by 10 to 60% of itself, and typically moves a centre by 0.1 eV, or by 0.3 for an early metal's d and 0.7 for a metal's p."}, "notes": ["Our DFT code projects the states on free atoms' orbitals, made orthogonal by Löwdin's method, and our own script averages over energy, so counts and shares are approximate.", "A shell's centre is the mean energy of the middle 80% of its filled states, over all its element's atoms, and its marks are the means around their 10% and 90% points. Its count includes its share of the bonds, so a formally empty shell has one too.", "Energies are from the Fermi level, and states are counted down to −17 eV. A shell may have gaps between its marks, so its centre is a mean and needn't be a level. Weight in a distant band can pull a mark far out, and the centre too.", "Densities of states are of both spins, and are converged to about 5%, except beside narrow peaks and in dips. Those at the Fermi level are averaged over about 0.1 eV, so beside a steep edge they take in its tail.", "The d shell of Sc is wide enough to take in part of the neighbours' states, so its weight in the filled states and at the Fermi level can be too high.", "These states are calculated without spin–orbit coupling, which would split In 5p."], "caution": "Some of these results are doubtful; see the notes after them.", "values": {"filled_shells": {"Sc 3d": {"electrons_per_atom": 2.1, "centre_eV": -1.31, "lower_mark_eV": -4.0, "upper_mark_eV": -0.2}, "In 5s": {"electrons_per_atom": 1.6, "centre_eV": -5.82, "lower_mark_eV": -7.7, "upper_mark_eV": -2.5}, "In 5p": {"electrons_per_atom": 3.5, "centre_eV": -2.44, "lower_mark_eV": -5.0, "upper_mark_eV": -0.6}}, "states_at_the_fermi_level_per_eV_per_atom": 0.42, "mean_states_per_eV_per_atom_in_ranges_from_the_fermi_level": {"−1.5 to 0 eV": 0.43, "−0.3 to 0 eV": 0.41, "0 to 0.3 eV": 0.45, "0 to 1.5 eV": 0.57}, "shares_at_the_fermi_level_percent": {"Sc 3d": 34, "In 5p": 23, "In 5s": 2, "the rest": 41}, "states_at_the_fermi_level_per_eV_per_atom_of_its_element": {"Sc 3d": 1.14, "In 5s": 0.036, "In 5p": 0.38}}, "structure": {"cell": {"a": 5.013, "b": 6.213, "c": 11.36}, "sites": [["Sc", "2a", 0, 0, 0], ["Mg", "2b", 0.5, 0, 0.3535], ["Mg", "4d", 0, 0.2464, 0.2555], ["Mg", "4e", 0.5, 0.2465, 0.1015], ["In", "2a", 0, 0, 0.512], ["In", "2b", 0.5, 0, 0.8481]], "relaxed_in": "r²SCAN", "starting_structure": "a calculated one from the Open Quantum Materials Database"}, "ground_state": {"method": "r²SCAN", "program": "our DFT code", "energy_above_hull_meV_per_atom": 38, "magnetic_order": "none"}, "notes_on_the_results": {"notes": ["Within 1.5 eV of the Fermi level the density of states, per eV and atom and averaged over about 0.1 eV, is highest (0.91) at +1.15 eV. It stays above half of that from +0.23 to +1.38 eV. Within 1.5 eV of the Fermi level it is lowest (0.35) at −0.65 eV.", "The rest of the states lies in shells that aren't named, such as most elements' outer s, or in no orbital, as between the atoms. At the Fermi level it is so large that the named shells are a poor description. Most metals' empty p shells aren't projected on, so their neighbours' counts and shares take in part of that weight."]}, "run_times": {"this_property": ["Our DFT code, r²SCAN single point with density of states (8 atoms, 7×7×7 k-mesh, 1,872-point k-mesh for the density of states): 30 s on 16 vCPUs (AMD EPYC)."]}}